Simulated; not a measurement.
{"formula": "ScPuBr5", "space_group": "P2_1/m", "property": "refractive index and optical absorption", "method": {"name": "r²SCAN+rVV10 by independent particles, moved to HSE06's gap, without excitons, local fields, phonons or spin–orbit coupling", "program": "dft", "known_error": "We have no test on magnets, and in our tests on 54 other crystals with direct gaps over 1.2 eV, it missed the refractive index measured below the gap by 3% on average."}, "notes": ["Spin–orbit coupling, which is left out, splits a partly filled f shell, and may change the gap and this spectrum markedly.", "The onsets share the error of HSE06's gap. We have no test on such magnets, and in our tests on four magnetic dioxides of actinides HSE06 missed the measured gap by 0.3 eV on average.", "Coordinates of k are in the reciprocal axes of the conventional cell.", "The remaining notes are on the crystal's structure and ground state.", "A partly filled 5f shell has several states in r²SCAN, and a calculation can end in one that is up to 0.1 eV per atom above the lowest, with another gap and another ranking of the magnetic orders.", "r²SCAN puts the filled 5f levels of plutonium too high and the empty ones too low, so the real gap may be much wider than r²SCAN's, as it was by 1.5 to 2 eV in our tests of three dioxides.", "The ground state's two gaps alone don't show whether spin–orbit coupling has inverted the bands.", "r²SCAN+rVV10 can choose the wrong magnetic order, or give one to a crystal that really has none."], "caution": "Some of these results are doubtful; see the notes after them.", "values": {"refractive_index_at_long_wavelengths": 3.53, "electronic_permittivity": 12.5, "refractive_index_at_589_nm": 1.85, "refractive_index_at_589_nm_by_polarisation": {"along b": 1.56, "at 44° from c": 1.77, "at 45° from a": 2.17}, "birefringence_at_long_wavelengths": 2.308, "birefringence_at_589_nm": 0.616, "abbe_number": null, "onset_of_direct_absorption_at_1_per_μm_eV": 0.41, "onset_above_band_gap_eV": 0.01, "onset_of_direct_absorption_at_10_per_μm_eV": 0.49, "direct_absorption_at_589_nm_per_μm": 3.3, "efficiency_of_an_ideal_solar_cell_0.5_μm_thick_by_direct_absorption_percent": 9.6}, "structure": {"cell": {"a": 7.658, "b": 3.944, "c": 13.074, "beta": 89.15}, "sites": [["Sc", "2e", 0.0789, 0.25, 0.1499], ["Pu", "2e", 0.5637, 0.25, 0.6602], ["Br", "2e", 0.1464, 0.25, 0.7895], ["Br", "2e", 0.1411, 0.25, 0.3582], ["Br", "2e", 0.4436, 0.25, 0.1674], ["Br", "2e", 0.6759, 0.25, 0.4332], ["Br", "2e", 0.8161, 0.25, 0.9845]], "relaxed_in": "r²SCAN+rVV10", "starting_structure": "a calculated one from the Alexandria database"}, "ground_state": {"method": "r²SCAN+rVV10", "program": "dft", "energy_above_hull_meV_per_atom": 29, "magnetic_order": "ferromagnetic", "kind_of_order_is_decided_in_this_method": false}, "notes_on_the_results": {"notes": ["Every transition is moved up by 0.22 eV, which makes the least direct gap 0.41 eV, as in HSE06. That is also its band gap, to within 0.02 eV.", "The transition across r²SCAN+rVV10's least direct gap, at a point near k = (0.48, 0.1, 0.01), is weak: its Kane energy 2|p|²/m is 0.03 eV, as a mean over polarisations. No transition at that point up to 3.0 eV higher has a mean Kane energy of 1 eV. But absorption is strong just above that gap, so the transition across the least direct gap doesn't describe the edge.", "Some polarisation reaches 1 per μm at 0.41 eV, and at 0.60 eV all of them do, a spread of 0.19 eV. The first polarisation lies along b and the last at 39° from c, 90° apart.", "Up to 7 eV, the mean ε₂, smoothed by 0.1 eV, has peaks of 15 at 0.6 eV, 3.4 at 1.3 eV and 4.4 at 5.2 eV.", "Light of 589 nm lies above the direct gap, so the index there is the real part of a complex one, which we haven't tested and which can change fast with the wavelength. The mean index rises by 0.2079 from 656 to 486 nm, for an Abbe number of 4.1, which doesn't count, since the crystal absorbs at or near those wavelengths.", "Sunlight (AM1.5G) offers 66.9 mA/cm² above the band gap of 0.40 eV, of which a film 500 nm thick on a mirror, with no reflection at its front, absorbs 65.5. With only the radiative loss of a perfect absorber with that gap, a film's efficiency would be 9.6%. That is as uncertain as the absorption near the edge.", "The shift exceeds the gap that it corrects, so the strength of the absorption near the edge is uncertain. Where that absorption is strong, the index is uncertain too, even at long wavelengths. In a magnet one shift for all transitions is crude, and those within an ion's own shell, which colour many such crystals, are missing. With Pu, spin–orbit coupling could lower the edge by anything from almost nothing to about 1.2 eV, and no value from this spectrum is corrected for that. If p, d or f levels of Pu form a band edge, spin–orbit coupling mixes them, which can brighten a weak or forbidden transition, though not one that parity forbids, and can shrink the spread between polarisations. r²SCAN+rVV10 misplaces the f levels of Pu, so the transitions from or to them are unreliable.", "The remaining notes are on the crystal's structure and ground state.", "The crystal's strongest bonds, judged by their lengths, formed layers before its relaxation, and now form a three-dimensional network.", "The ground state's moments on plutonium are the spins alone, without the orbital moments that spin–orbit coupling brings. The real moments on plutonium, and their order, may be quite different, or they may vanish.", "The magnetic order is undecided, since the lowest states are too close to rank with confidence."]}, "run_times": {"this_property": ["HSE06 single point with band energies, 3 runs (14 atoms, 30 k-points, spin-polarised): from 14 min (bands at 5 k-points) to 37 min (bands at 10 k-points) on 16 vCPUs, summing to 76 min.", "PBEsol+U single point, 2 runs (14 atoms, 6 k-points, spin-polarised): 28 s to 5.3 min each on 4 vCPUs (Intel Xeon).", "PBEsol+U search for the lowest filling of the orbitals (14 atoms, 6 k-points, spin-polarised, light settings): 1.8 min on 4 vCPUs (Intel Xeon).", "r²SCAN+rVV10 single point with independent-particle optics, 2 runs (14 atoms, 100 k-points, spin-polarised): 86 s (1 k-point for the optics, 53 empty bands) and 12 min (105 empty bands, k·p interpolation between the k-points) on 16 vCPUs (Intel Xeon).", "Together these used 24 vCPU-hours."]}}